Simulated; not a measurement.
{"formula": "Mn2GeO4", "space_group": "Imma", "property": "effective masses", "method": {"name": "r²SCAN+U without spin–orbit coupling or phonons, as the bare bands' conductivity masses, averaged over each edge's carriers at 300 K", "program": "The DFT code and BoltzTraP2 26.3.1", "known_error": "We have no test on magnets, whose masses depend strongly on the functional and the U."}, "notes": ["A carrier's mass is the harmonic mean over directions.", "The distance to the next band is the least at one k-point, among the states within 0.1 eV of the edge.", "A density-of-states mass is that of one band with both spins which would hold as many carriers.", "The moments are held in their order, which a real crystal may have lost at 300 K. Another order, even of nearly the same energy, can halve or double a heavy mass.", "Values are capped at 50 mₑ. A heavier mass is only rough, and the interpolation's noise can make it far too light.", "These masses can depend strongly on the U, and with the same U two codes differed by a quarter in one of our tests. Real carriers in such a crystal may hop as small polarons, which are left out.", "The remaining notes are on the crystal's structure and ground state.", "The measured crystal that matches it was made under high pressure, and may be only metastable at normal pressure.", "In our tests on oxides of divalent Mn or Ni, the gap in r²SCAN with a U was mostly too narrow, by up to 1.8 eV.", "r²SCAN+U can choose the wrong magnetic order, or give one to a crystal that really has none."], "caution": "Some of these results are doubtful; see the notes after them.", "structure": {"cell": {"a": 6.037, "b": 12.107, "c": 8.774}, "sites": [["Mn", "4a", 0, 0, 0], ["Mn", "4e", 0, 0.25, 0.0316], ["Mn", "8g", 0.25, 0.6285, 0.25], ["Ge", "8h", 0, 0.1192, 0.3836], ["O", "4e", 0, 0.25, 0.2801], ["O", "4e", 0, 0.25, 0.786], ["O", "8h", 0, 0.0084, 0.2537], ["O", "16j", 0.2415, 0.1233, 0.4959]], "relaxed_in": "r²SCAN+U (U = 1.7 eV on Mn)", "starting_structure": "a measured one from the Crystallography Open Database"}, "values": {"electron_mass_mₑ": 0.36, "electron_masses_by_direction_mₑ": {"along b": 0.34, "along c": 0.36, "along a": 0.38}, "electron_density_of_states_mass_mₑ": 0.22, "effective_density_of_conduction_states_at_300_K_per_cm3": 2.7e+18, "conduction_bottom_at": "Γ", "distance_to_the_next_conduction_band_of_its_spin_eV": 2.01, "distance_to_the_conduction_bottom_of_the_other_spin_eV": 0.11, "hole_mass_mₑ": 2.3, "hole_masses_by_direction_mₑ": {"along a": 1.1, "along b": 2.8, "along c": "over 50"}, "hole_density_of_states_mass_mₑ": 4.4, "effective_density_of_valence_states_at_300_K_per_cm3": 2.3e+20, "valence_top_at": "Γ", "distance_to_the_next_valence_band_of_its_spin_eV": 0.48, "distance_to_the_valence_top_of_the_other_spin_eV": 0.01}, "ground_state": {"method": "r²SCAN+U", "program": "dft", "energy_above_hull_meV_per_atom": 0, "magnetic_order": "ferrimagnetic"}, "notes_on_the_results": {"notes": ["Holes, whose edge lies at Γ: 1.06 mₑ along a, 2.83 along b and 170 along c, with a harmonic mean of 2.30. Their density-of-states mass, that of one band with both spins which would hold as many carriers as all their valleys do, is 4.40 mₑ. At the edge's own wavevector, the next band of its spin lies 0.51 eV lower. Among the states within 0.1 eV of the edge, that vertical distance falls to about 0.48 eV. The other spin's edge lies about 0.01 eV lower.", "The gap of these bands, 1.06 eV, is well under HSE06's, 1.95, so their edges may be other states than the real ones, or have other shapes.", "The remaining notes are on the crystal's structure and ground state.", "Its opposed Mn moments are equal, as in an antiferromagnet, and it counts as ferrimagnetic only because no symmetry relates their sites.", "In rougher runs, whose k-points may differ, another magnetic order has nearly the lowest one's energy, and a gap in r²SCAN+U that is about 0.5 eV wider.", "In its magnetic order, a distortion shifts atoms by up to 0.02 Å, which is averaged out in the structure that is given."]}, "run_times": {"this_property": ["r²SCAN+U single point with band energies, 7 runs (28 atoms, 180 k-points, spin-polarised): from 40 s (bands at 1 k-point) to 4.2 min (bands at 320 k-points) on 16 vCPUs (AMD EPYC), summing to 15 min.", "BoltzTraP2, band interpolation and Boltzmann transport (28 atoms, 4 bands, 321 irreducible k-points): 9 s on 4 vCPUs (Intel Xeon).", "Together these used 4.1 vCPU-hours."]}}